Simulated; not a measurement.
{"formula": "Nb2N", "space_group": "P-31m", "property": "plasma frequency and Fermi velocity", "method": {"name": "r²SCAN", "program": "The DFT code and BoltzTraP2 26.3.1", "known_error": "In our tests on 28 metals, its plasma frequencies missed the measured ones by 13% in the median and were mostly too high, most of all in the magnets Fe and FeSn, at 1.7 and 2.6 times the measured."}, "notes": ["BoltzTraP2 interpolated the bands from 231 irreducible k-points. The sums over the Fermi surface are at 300 K, without spin–orbit coupling. The plasma frequency is Drude's, unscreened. All electrons are taken to have one mean free path λ, which isn't calculated. Correlations that make electrons heavier are left out."], "structure": {"cell": {"a": 5.303, "c": 4.977}, "sites": [["Nb", "6k", 0.3337, 0, 0.2482], ["N", "1a", 0, 0, 0], ["N", "2d", "1/3", "2/3", 0.5]], "relaxed_in": "r²SCAN", "starting_structure": "a calculated one from the Materials Project"}, "values": {"plasma_frequency_eV": 3.88, "rms_fermi_velocity_1e5_m_per_s": 4.56, "resistivity_times_mean_free_path_1e-16_ohm_m2": 15.2, "lowest_plasma_frequency_eV": 3.55, "highest_plasma_frequency_eV": 4.48, "resistivity_times_mean_free_path_along_best_axis_1e-16_ohm_m2": 11.8, "resistivity_times_mean_free_path_along_worst_axis_1e-16_ohm_m2": 17.7}, "ground_state": {"method": "r²SCAN", "program": "dft", "energy_above_hull_meV_per_atom": 0, "magnetic_order": "none"}, "notes_on_the_results": {"notes": ["The plasma frequency is 3.55 eV in the ab plane and 4.48 along c, with a root mean square of 3.88.", "The resistivity times λ is 17.7 × 10⁻¹⁶ Ω m² in the ab plane and 11.8 along c, with a harmonic mean of 15.2."]}, "run_times": {"this_property": ["r²SCAN single point with band energies (9 atoms, 8×8×8 k-mesh, bands at 95 k-points): 24 s on 4 vCPUs (Intel Xeon).", "r²SCAN single point with band energies, 2 runs (9 atoms, 8×8×8 k-mesh): 7 s (bands at 231 k-points) and 10 s (bands at 320 k-points) on 16 vCPUs (AMD EPYC).", "BoltzTraP2, band interpolation and Boltzmann transport, 2 runs (9 atoms, 5 bands): 4 s (95 irreducible k-points) and 4 s (231 irreducible k-points) on 4 vCPUs (Intel Xeon).", "Together these used 6.7 vCPU-minutes."]}}